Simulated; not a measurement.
{"formula": "BaFe2O(BO3)2", "space_group": "R32", "property": "magnetic ordering temperature, exchange couplings and magnons", "method": {"name": "r²SCAN+U (U = 2.5 eV on Fe) fit to collinear orders' energies, with a classical Monte Carlo", "program": "The DFT code and UppASD 6.0.2", "known_error": "On oxides and fluorides with a U it was mostly too low, and came within a quarter of the measured ordering temperature for 7 of 9 in our first test but only 1 of 11 in a second, where it gave 0.1 to 2 times the measured one, and it was far too high for a ferromagnetic iodide."}, "notes": ["These values belong to the calculated collinear order, which may well not be the real one, and another order would have others.", "The couplings are from the energies of collinear orders, with the relaxed crystal held. 11 runs were made, in cells of up to 24 atoms. The k-meshes have 24 to 49 points. The order's distortion, which is averaged out of the structure, is left out of these runs too. It lowers the calculated order, so the model can understate that order's stability and its ordering temperature.", "The model leaves out anisotropy, which can hold a collinear order against a small gain.", "The Curie–Weiss temperature is much rougher than an ordering temperature, and can have the wrong sign where couplings compete.", "A coupling's neighbours are the number of such pairs that an atom of its first site has, on average.", "With the same couplings, quantum spins S would have mean-field and Curie–Weiss temperatures (S + 1)/S times as large as these classical ones.", "With a U the couplings and magnons may still be too strong. Classical spins order too low, which can hide that in the temperature.", "The remaining notes are on the crystal's structure and ground state.", "In our tests on oxides, the gap in r²SCAN with a U missed measured ones by 0.5 eV on average, and was about as often too wide as too narrow.", "r²SCAN+U can choose the wrong magnetic order, or give one to a crystal that really has none."], "caution": "Some of these results are doubtful; see the notes after them.", "values": {"neel_temperature_K": null, "mean_field_temperature_K": null, "curie_weiss_temperature_K": -703, "model_keeps_the_order": false, "magnon_bandwidth_meV": null, "mean_spins_with_what_they_induce_μB": {"Fe": 5.0}, "chief_couplings": [{"pair": "Fe–Fe", "distance_Å": 3.55, "neighbours": 1, "spins": "opposed", "J_meV": -168.7}, {"pair": "Fe–Fe", "distance_Å": 5.15, "neighbours": 6, "spins": "67% opposed", "J_meV": -2.0}, {"pair": "Fe–Fe", "distance_Å": 5.77, "neighbours": 3, "spins": "67% opposed", "J_meV": -0.08}, {"pair": "Fe–Fe", "distance_Å": 6.26, "neighbours": 6, "spins": "33% opposed", "J_meV": -0.09}]}, "structure": {"cell": {"a": 5.148, "c": 25.485}, "sites": [["Ba", "3a", 0, 0, 0], ["Fe", "6c", 0, 0, 0.4303], ["B", "6c", 0, 0, 0.2658], ["O", "3b", 0, 0, 0.5], ["O", "18f", 0.0405, 0.4388, 0.9348]], "relaxed_in": "r²SCAN+U (U = 2.5 eV on Fe)", "starting_structure": "a calculated one from the Alexandria database"}, "ground_state": {"method": "r²SCAN+U", "program": "dft", "energy_above_hull_meV_per_atom": 61, "magnetic_order": "antiferromagnetic"}, "notes_on_the_results": {"notes": ["They are fitted to E = −Σ J e·e over pairs of unit vectors, so a positive J favours parallel spins. There are 4 couplings, out to 6.3 Å, which take in those of longer bonds. The fit misses the energies by 0.02 meV per spin, where those energies span 180 meV per spin.", "All of one atom's couplings add up to: Fe +173 meV. In such a sum each counts as positive where it favours this order. In the model, parallel spins lie 177 meV per spin above this order, with the structure held.", "Cooled in UppASD, the model ends in a spiral or canted state, 0.93 meV per spin below this order. That gain is 1.1% of the cooled state's energy. In that state the Fe–Fe pairs at 5.15 Å that are parallel in this order have a mean cosine of −0.50, and the Fe–Fe pairs at 5.15 Å that are opposed in this order have a mean cosine of −0.50.", "In a classical Monte Carlo (UppASD) it is disordered even at a twenty-fifth of the 675 K of mean field, so no ordering temperature or magnons are given. Its couplings of over a twentieth of the strongest join the spins only into small groups.", "The remaining notes are on the crystal's structure and ground state.", "In its magnetic order, a distortion shifts atoms by up to 0.01 Å, which is averaged out in the structure that is given."]}, "run_times": {"this_property": ["r²SCAN+U single point, 8 runs (spin-polarised): from 13 s (12 atoms, 49 k-points) to 47 s (24 atoms, 24 k-points) on 4 vCPUs (AMD EPYC), summing to 4.0 min.", "r²SCAN+U single point, 3 runs (24 atoms, 32 k-points, spin-polarised): 15 to 16 s each on 16 vCPUs (AMD EPYC), summing to 46 s.", "UppASD, classical Heisenberg Monte Carlo temperature scan with the model's ground state (4 spins and 32 couplings per cell, supercells of some thousands of spins): 54 s on 16 vCPUs (AMD EPYC).", "Together these used 43 vCPU-minutes."]}}